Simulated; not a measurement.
{"formula": "CaHfO3", "space_group": "R-3", "property": "lattice thermal conductivity", "of": {"temperature_K": 600}, "method": {"name": "the phonons' Boltzmann equation with three-phonon, four-phonon and isotope scattering, and wave-like tunnelling between branches, on forces from r²SCAN", "program": "The DFT code, phono3py 4.13 and FourPhonon 1.3, with our own scripts for the force constants", "known_error": "In our test of r²SCAN near 300 K on 44 crystals that are bonded in three dimensions, it lay typically 13% above single crystals' measured values and 50% above polycrystals', and one in ten was off by a factor of 2."}, "notes": ["The crystal is taken as perfectly ordered, and any mixing of its elements on one kind of site, as in a solid solution, would usually lower the conductivity, and greatly if their masses differ widely.", "The conductivity is a mean over directions, for the perfect lattice as it is at 0 K, whether or not that survives to this temperature.", "The force constants were fitted to the forces in 142 randomly displaced supercells, with Born charges found by perturbation theory with r²SCAN.", "The strongest bonds set the cubic forces' share, which says little of a loosely held atom.", "The carriers' medians are weighted by the heat that each mode carries, and that of the free path needn't be the product of the other two. These medians follow whichever modes still carry the heat, so more scattering can raise them.", "Branches are counted from the lowest at each wavevector.", "The phonons' mesh has 1,089 wavevectors, and a listed mode's share of the heat is that of all its equivalent wavevectors together. The modes nearest Γ also stand for the longer waves that the mesh misses, so their shares, and those of the lowest frequencies, depend on the mesh.", "Tunnelling between branches is in the conductivity, and is left out of the shares of the heat and of the medians.", "The grains' walls are taken to scatter every phonon. The values by axis within one grain have the bulk crystal's tunnelling.", "Wavevectors q are in the reciprocal axes of the conventional cell.", "The values leave out spin–orbit coupling.", "The remaining notes are on the crystal's structure and ground state.", "The gap in r²SCAN is typically 20 to 30% too narrow, by our tests."], "caution": "The crystal's structure or ground state is in some doubt; see the notes after the results.", "structure": {"cell": {"a": 5.541, "c": 15.222}, "sites": [["Ca", "6c", 0, 0, 0.1382], ["Hf", "6c", 0, 0, 0.3495], ["O", "18f", 0.0204, 0.3912, 0.9235]], "relaxed_in": "r²SCAN", "starting_structure": "a calculated one from the Open Quantum Materials Database"}, "values": {"conductivity_W_per_m_K": 4.8, "conductivity_by_axis_W_per_m_K": {"a": 5.3, "b": 5.3, "c": 3.8}, "isotopically_pure_conductivity_W_per_m_K": 4.8, "conductivity_in_100_nm_grains_W_per_m_K": 3.3, "conductivity_by_axis_within_one_100_nm_grain_W_per_m_K": {"a": 3.7, "b": 3.7, "c": 2.6}, "frequency_below_which_heat_is_carried_in_100_nm_grains_cm-1": {"50%": 74, "90%": 222}, "percent_of_heat_by_the_lowest_three_branches_in_100_nm_grains": 71, "lattice_thermal_diffusivity_mm2_per_s": 1.7, "isochoric_heat_capacity_MJ_per_m3_K": 2.87, "heat_carriers": {"median_free_path_nm": 34, "median_speed_km_per_s": 2.9, "median_lifetime_ps": 9.6, "percent_of_heat_capacity_that_carries_half_the_heat": 0.57}, "frequency_below_which_heat_is_carried_cm-1": {"50%": 56, "90%": 192}, "percent_of_heat_by_frequency_cm-1": {"0 to 50": 42, "50 to 100": 36, "100 to 150": 5, "150 to 200": 8, "200 to 250": 4, "250 to 300": 2, "over 300": 3}, "percent_of_heat_by_branch": {"1": 22, "2": 32, "3": 27, "4": 1, "5": 2, "6": 3, "7 to 30": 14}, "modes_that_carry_the_most_heat": [{"branch": 3, "at": "q = (1/11, 0, 0)", "equivalent_wavevectors": 6, "frequency_cm-1": 40, "speed_km_per_s": 6.3, "lifetime_ps": 36, "percent_of_heat": 9.1}, {"branch": 2, "at": "q = (1/11, 0, 0)", "equivalent_wavevectors": 6, "frequency_cm-1": 22, "speed_km_per_s": 3.5, "lifetime_ps": 53, "percent_of_heat": 4.1}, {"branch": 2, "at": "q = (1/11, 0, 1/3)", "equivalent_wavevectors": 6, "frequency_cm-1": 31, "speed_km_per_s": 3.1, "lifetime_ps": 65, "percent_of_heat": 4.0}, {"branch": 1, "at": "q = (0, 1/11, 1/3)", "equivalent_wavevectors": 6, "frequency_cm-1": 29, "speed_km_per_s": 3.3, "lifetime_ps": 47, "percent_of_heat": 3.3}, {"branch": 1, "at": "q = (1/11, 0, 0)", "equivalent_wavevectors": 6, "frequency_cm-1": 18, "speed_km_per_s": 2.8, "lifetime_ps": 55, "percent_of_heat": 2.8}, {"branch": 3, "at": "q = (0, 0, 1/3)", "equivalent_wavevectors": 2, "frequency_cm-1": 38, "speed_km_per_s": 5.0, "lifetime_ps": 37, "percent_of_heat": 2.6}, {"branch": 2, "at": "q = (0, 1/11, 1/3)", "equivalent_wavevectors": 6, "frequency_cm-1": 32, "speed_km_per_s": 3.2, "lifetime_ps": 36, "percent_of_heat": 2.4}, {"branch": 3, "at": "q = (1/11, 0, 1/3)", "equivalent_wavevectors": 6, "frequency_cm-1": 54, "speed_km_per_s": 5.5, "lifetime_ps": 11, "percent_of_heat": 2.1}], "heat_capacity_weighted_anharmonic_linewidth_percent_of_frequency": 3.9, "cubic_forces_at_classical_thermal_displacements_percent_of_harmonic": 20, "four_phonon_percent_of_heat_carrying_phonons_scattering": 7, "tunnelling_percent_of_conductivity": 10}, "ground_state": {"method": "r²SCAN", "program": "dft", "energy_above_hull_meV_per_atom": 31, "magnetic_order": "none"}, "notes_on_the_results": {"notes": ["The conductivity would be 7% higher without four-phonon scattering, and unchanged in the relaxation-time approximation.", "Our own correction for the longest sound waves, which phono3py's mesh samples poorly, gives 13% of the conductivity.", "Tunnelling isn't calculated again for the mean values without four-phonon scattering, with one isotope of each element and in grains, but is held at 0.48 W/(m K).", "By the fitted force constants, the lowest optical mode at Γ is 125 cm⁻¹, moving the atoms mostly along c, with 95% of its kinetic energy on Hf; and the lowest mode of the waves that double the cell, at q = (1/2, 0, 1/2), is 69 cm⁻¹, moving the atoms mostly perpendicular to c, with 71% of its kinetic energy on Hf and 19% on O.", "A separate calculation of its harmonic spectrum, by frozen waves, found no imaginary mode at its own wavevectors.", "The remaining notes are on the crystal's structure and ground state.", "The crystal lies 31 meV per atom above another structure of this formula, one from the Materials Project in space group Pnma."]}, "run_times": {"this_property": ["Drawing of randomly displaced supercells: 1 s on 4 vCPUs (AMD EPYC).", "r²SCAN single point, 144 runs: from 11 s (30 atoms, 6 k-points) to 41 s (40 atoms, 12 k-points) on 4 vCPUs (AMD EPYC), summing to 58 min.", "r²SCAN single point, 2 runs (50 atoms, 12 k-points): 12 to 19 s each on 16 vCPUs (AMD EPYC).", "r²SCAN DFPT permittivity and Born charges with their ground state (10 atoms, 4×4×4 k-mesh, further k-points of its own for the field's response): 6 s on 16 vCPUs (AMD EPYC).", "phono3py and FourPhonon, phonon Boltzmann transport with three-phonon scattering and randomly sampled four-phonon processes, after a fit of force constants to given forces (10 atoms, 1,089 three-phonon q-points): 4.0 min on 16 vCPUs (Intel Xeon).", "Together these used 5.1 vCPU-hours."]}}